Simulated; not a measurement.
{"molecule": "VO2F", "what": "The cross section and rate for the ionisation of fluorodioxovanadium by electrons, with its polarisability, in the gas", "formula": "FO2V", "about": "Each species is calculated as one molecule in vacuum, in its lowest form found. Molecules are chosen to fill series, and some have never been made.", "series": ["The ions of MO2F, in the gas", "The ions of VO2X, in the gas", "The ions of VOₙF, in the gas"], "method": {"structure": "The lowest form found of the neutral, a singlet, from starts that the learned potential OrbMol-v2 proposed. It was relaxed in ωB97X-D3(BJ), in PySCF.", "cross_section": "The binary-encounter-Bethe (BEB) model of Kim and Rudd (Phys. Rev. A 50, 3954), a formula with no fitted constant, on the binding and kinetic energies of Hartree–Fock orbitals from PySCF 2.15.1. Those are in def2-TZVP. The level with the largest share (100%) of the orbital that ωB97X-D3(BJ)'s ion lacks is moved to ωB97M-V's vertical ionisation energy, as is any that lies above that, and the others keep Hartree–Fock's energies, which are often too deep. The rates depend strongly on those levels, so they're rougher than the peak. It's the total over all the ions that a collision gives, but leaves out excitation followed by autoionisation. Orbitals of like energies are listed together. Atoms beyond Ne have that basis uncontracted, and SBKJC core potentials, after Huo and Kim (Chem. Phys. Lett. 319, 576). Ionisation from those cores is left out.", "on_G₀W₀'s_levels": "The same sum, on ωB97X-D3(BJ)'s orbitals in that basis, with their binding energies from PySCF's G₀W₀ (density-fitted, by analytic continuation), and with no level moved. Each estimates a band of the photoelectron spectrum, without spin–orbit coupling, though beyond about 20 eV a real band often breaks up into satellites. Levels that DFT puts deeper than 40 eV only keep DFT's energies, and are marked so. A level's make-up is Löwdin's, in the free atoms' orbitals.", "dipole_and_polarisability": "ωB97M-V without its VV10 term, in PySCF, with all electrons in x2c-TZVPPall and diffuse functions. The polarisability is the electronic part alone, from the dipole in small static fields."}, "checks_against_measurements": ["On 1 measured peak cross section of a transition metal's compound, BEB on Hartree–Fock's levels is off by 0.30 Å² (2.0%), but that is too few to judge. BEB on G₀W₀'s levels is off by 9.7%.", "The rates, and the cross sections away from the peak, aren't checked.", "On 23 measured first photoelectron bands of transition metals' compounds (mostly closed shells), G₀W₀ is off by a mean of 0.25 eV (2.6%) and at most 0.7 eV, which passes the limit of 5% that was set beforehand. Their deeper levels aren't checked.", "On 16 measured polarisabilities (of hydrides, halides, three metallocenes and OsO4), ωB97M-V is off by a mean of 0.31 Å³ (3.6%), which passes the limit of 6% that was set beforehand, as do its trends. It had no case like this one, so this counts as unchecked."], "doubts": ["Some of these results are doubtful; see the notes after them."], "vertical_ionisation_energy_eV": {"ωB97M-V": 11.89, "PBE0-D3(BJ)": 11.72, "r²SCAN-D4": 11.59, "B2GP-PLYP-D3(BJ)": 12.92, "CCSD(T)": 12.05}, "Hartree–Fock_orbitals_[binding_eV,kinetic_eV,electrons]": [[13.7, 64.9, 2, "moved to the ionisation energy"], [14.4, 60.8, 2], [14.7, 71.8, 2], [15.4, 68.1, 2], [16.3, 84.9, 2], [16.9, 68.5, 2], [17.9, 79.8, 2], [18.4, 79.8, 2], [19.0, 84.2, 2], [34.6, 85.9, 4], [42.5, 106.9, 2], [61.8, 74.8, 6], [94.5, 41.5, 2], [560.9, 794.6, 4], [715.5, 1013.4, 2]], "BEB_cross_section_Å²": {"12 eV": 0.00575, "15 eV": 0.205, "20 eV": 1.19, "30 eV": 3.16, "50 eV": 5.19, "70 eV": 6.02, "100 eV": 6.39, "200 eV": 5.81, "500 eV": 3.81, "1000 eV": 2.42}, "its_peak": {"eV": 108, "Å²": 6.4}, "BEB_rate_coefficient_for_Maxwellian_electrons_m³_per_s": {"kT = 2 eV": {"value": 3.6e-17, "with_the_methods'_highest_and_lowest_ionisation_energies": [2.6e-17, 4e-17]}, "kT = 3 eV": {"value": 4.5e-16, "with_the_methods'_highest_and_lowest_ionisation_energies": [3.8e-16, 4.9e-16]}, "kT = 5 eV": {"value": 4.3e-15, "with_the_methods'_highest_and_lowest_ionisation_energies": [3.9e-15, 4.5e-15]}, "kT = 10 eV": {"value": 3e-14, "with_the_methods'_highest_and_lowest_ionisation_energies": [2.9e-14, 3.1e-14]}}, "on_G₀W₀'s_levels": {"G₀W₀_levels_[binding_eV,kinetic_eV,electrons,make-up]": [[12.0, 67.5, 2, "98% O 2p"], [13.1, 76.2, 2, "75% O 2p"], [13.4, 66.7, 2, "76% O 2p"], [13.9, 83.8, 2, "47% O 2p, 38% F 2p"], [14.3, 77.2, 2, "59% O 2p, 34% V 3d"], [14.8, 75.2, 2, "58% O 2p, 20% V 3d"], [15.4, 81.0, 2, "78% F 2p"], [15.8, 81.0, 2, "53% F 2p, 22% V 3d"], [16.3, 85.8, 2, "65% F 2p, 20% V 3d"], [28.9, 87.8, 4, "84% O 2s"], [36.1, 108.5, 2, "92% F 2s"], [52.3, 73.4, 6, "96% V 3p", "DFT's"], [79.7, 40.7, 2, "96% V 3s", "DFT's"], [524.1, 793.8, 4, "100% O 1s", "DFT's"], [673.7, 1012.9, 2, "100% F 1s", "DFT's"]], "BEB_cross_section_Å²": {"15 eV": 0.366, "20 eV": 1.81, "30 eV": 4.01, "50 eV": 6.26, "70 eV": 7.17, "100 eV": 7.53, "200 eV": 6.76, "500 eV": 4.4, "1000 eV": 2.78}, "its_peak": {"eV": 104, "Å²": 7.54}, "BEB_rate_coefficient_for_Maxwellian_electrons_m³_per_s": {"kT = 2 eV": 5.5e-17, "kT = 3 eV": 6.8e-16, "kT = 5 eV": 6e-15, "kT = 10 eV": 3.9e-14}, "agreement": "Its first level, at 12.01 eV, is 1% above ωB97M-V's vertical ionisation energy. Its peak is 18% above that on Hartree–Fock's levels, and its rate at kT = 3 eV is 50% above theirs."}, "in_ωB97M-V": {"dipole_moment_D": 2.18, "mean_polarisability_Å³": 5.18}, "atoms_in_ωB97X-D3(BJ)_Å": "V 0.000 0.000 0.000; O 0.974 -0.806 -0.926; O 0.235 1.543 -0.137; F -0.601 -0.695 1.508", "notes_on_the_results": {"doubts": ["The double hybrid lies 1.03 eV outside the other functionals' range for the vertical ionisation energy. Either side may be wrong, as where one determinant describes a species badly.", "In the reference determinant of CCSD(T), VO2F⁺ at the neutral's structure is a mixture of spins (⟨S²⟩ is 0.98, against 0.75 for a pure doublet), which makes CCSD(T) and B2GP-PLYP-D3(BJ) less sure."]}, "run_times": ["ωB97X-D3(BJ) relaxations of a neutral species, with its vibrations, and its single points in four functionals and with spin–orbit coupling, and its ions at that structure, its Hartree–Fock orbitals and its dipole in small fields, in PySCF (4 atoms): 354 s on 4 vCPUs (AMD EPYC).", "ωB97X-D3(BJ) single points of a neutral and its cation, with the neutral's Hartree–Fock orbitals and G0W0 levels, in PySCF (4 atoms): 35 s on 4 vCPUs (AMD EPYC)."]}